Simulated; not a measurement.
{"formula": "Sr3Ru4Ga4", "space_group": "I-43m", "property": "orbital make-up of the electronic states", "method": {"name": "r²SCAN, with Löwdin's projections of the states", "program": "our DFT code", "known_error": "In our tests on 61 crystals, our DFT code and VASP agreed within 0.05 eV on a centre and 1 point on a share nine times in ten, but another choice of orbitals often changes a share by 10 to 60% of itself, and typically moves a centre by 0.1 eV, or by 0.3 for an early metal's d and 0.7 for a metal's p."}, "notes": ["Our DFT code projects the states on free atoms' orbitals, made orthogonal by Löwdin's method, and our own script averages over energy, so counts and shares are approximate.", "A shell's centre is the mean energy of the middle 80% of its filled states, over all its element's atoms, and its marks are the means around their 10% and 90% points. Its count includes its share of the bonds, so a formally empty shell has one too.", "Energies are from the Fermi level, and states are counted down to −12 eV, or −17 for Ga 4s and Ga 4p. A shell may have gaps between its marks, so its centre is a mean and needn't be a level. Weight in a distant band can pull a mark far out, and the centre too.", "Densities of states are of both spins, and are converged to about 5%, except beside narrow peaks and in dips. Those at the Fermi level are averaged over about 0.1 eV, so beside a steep edge they take in its tail.", "The rest of the states lies in shells that aren't named, such as most elements' outer s, or in no orbital, as between the atoms. Most metals' empty p shells aren't projected on, so their neighbours' counts and shares take in part of that weight.", "The empty d shell of Sr is projected on for the shares, and not for the counts.", "The d shell of Sr is wide enough to take in part of the neighbours' states, so its weight at the Fermi level can be too high."], "structure": {"cell": {"a": 7.773}, "sites": [["Sr", "6b", 0, 0.5, 0.5], ["Ru", "8c", 0.12, 0.12, 0.12], ["Ga", "8c", 0.3044, 0.3044, 0.3044]], "relaxed_in": "r²SCAN", "starting_structure": "a calculated one from the Open Quantum Materials Database"}, "values": {"filled_shells": {"Ru 4d": {"electrons_per_atom": 7.5, "centre_eV": -1.93, "lower_mark_eV": -4.2, "upper_mark_eV": -0.5}, "Ga 4s": {"electrons_per_atom": 1.4, "centre_eV": -6.29, "lower_mark_eV": -7.3, "upper_mark_eV": -2.7}, "Ga 4p": {"electrons_per_atom": 2.3, "centre_eV": -2.1, "lower_mark_eV": -3.9, "upper_mark_eV": -0.7}}, "states_at_the_fermi_level_per_eV_per_atom": 0.3, "mean_states_per_eV_per_atom_in_ranges_from_the_fermi_level": {"−1.5 to 0 eV": 1.06, "−0.3 to 0 eV": 0.45, "0 to 0.3 eV": 0.41, "0 to 1.5 eV": 0.53}, "shares_at_the_fermi_level_percent": {"Ru 4d": 63, "Ga 4p": 18, "Sr 4d": 14, "Ga 4s": 2, "the rest": 4}, "states_at_the_fermi_level_per_eV_per_atom_of_its_element": {"Sr 4d": 0.16, "Ru 4d": 0.52, "Ga 4s": 0.013, "Ga 4p": 0.15}}, "ground_state": {"method": "r²SCAN", "program": "our DFT code", "energy_above_hull_meV_per_atom": 6, "magnetic_order": "none"}, "notes_on_the_results": {"notes": ["Within 1.5 eV of the Fermi level the density of states, per eV and atom and averaged over about 0.1 eV, is highest (1.77) at −0.55 eV. It stays above half of that from −1.23 to −0.28 eV. Within 1.5 eV of the Fermi level it is lowest (0.27) at the upper end of that range."]}, "run_times": {"this_property": ["Our DFT code, r²SCAN single point with density of states, 2 runs (11 atoms, 7×7×7 k-mesh, 12×12×12 k-mesh for the density of states): 24 s each on 16 vCPUs (AMD EPYC).", "Of these, the runs added for the analysis of the shells (methods run: r²SCAN) used 6.4 vCPU-minutes.", "Of these, the runs added for the analysis of the Fermi level (methods run: r²SCAN) used 6.4 vCPU-minutes.", "A calculation may also rest on runs that weren't added for it."]}}